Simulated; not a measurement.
{"formula": "Zn4TeSe3", "space_group": "R3m", "property": "self-trapping of a carrier as a small polaron", "of": {"carrier": "electron"}, "method": {"name": "r²SCAN+rVV10 supercell at one k-point, searched from several distortions in PBEsol, with the carrier's self-interaction avoided by taking its energy from an orbital of the distorted, neutral cell and its forces from a run with a twentieth of it", "program": "VASP 6.6.1, with our DFT code for the permittivities", "known_error": "In 34 cases in oxides and halides, of which only three were free holes, it agreed with measurement on whether a carrier traps itself."}, "notes": ["A starting distortion around a single atom was calculated for Zn, and for no other element. A lower state may have been missed, since the starting structures covered three of the four sites of Zn.", "Only a few of the crystal's bonds and sites were distorted, so a trap elsewhere isn't ruled out.", "The values leave out spin–orbit coupling.", "The remaining notes are on the crystal's structure and ground state.", "Without spin–orbit coupling, a narrow gap in r²SCAN+rVV10 of a compound of Sb, Te, Hg or Tl can be too wide as well as too narrow.", "With spin–orbit coupling a gap in r²SCAN+rVV10 is usually too narrow, so it needn't be nearer the real one than the gap without."], "structure": {"cell": {"a": 4.07, "c": 39.843}, "sites": [["Zn", "3a", 0, 0, 0], ["Zn", "3a", 0, 0, 0.2418], ["Zn", "3a", 0, 0, 0.4943], ["Zn", "3a", 0, 0, 0.7469], ["Te", "3a", 0, 0, 0.3077], ["Se", "3a", 0, 0, 0.061], ["Se", "3a", 0, 0, 0.5557], ["Se", "3a", 0, 0, 0.8083]], "relaxed_in": "r²SCAN+rVV10", "starting_structure": "a calculated one from the Alexandria database"}, "values": {"trapping_energy_eV": 0.0}, "ground_state": {"method": "r²SCAN+rVV10", "program": "our DFT code", "energy_above_hull_meV_per_atom": 23, "magnetic_order": "none"}, "notes_on_the_results": {"notes": ["The supercell has 56 atoms, and its images lie 10.8 Å apart. In that cell, at one mean-value k-point, away from Γ, VASP relaxed four starting distortions with PBEsol, in which none bound the electron, and then the likeliest of them with r²SCAN+rVV10. In r²SCAN+rVV10, at that k-point, the undistorted cell's lowest empty orbital is 50% on Se, 44% on Zn and 6% on Te, counting only what lies within spheres about the atoms, which would miss much of it if it is s-like.", "No self-trapped electron was found. From the likeliest starting structure it spread too far to count as localised in both functionals, even when the forces that it exerts on the atoms were artificially increased. So the trapping energy is given as 0. A large polaron, wider than the cell, isn't ruled out."]}, "run_times": {"this_property": ["Our DFT code, r²SCAN single point, 2 runs (8 atoms): 8 s (64 k-points) and 9 s (256 k-points) on 4 vCPUs.", "Our DFT code, r²SCAN single point with band energies, 2 runs (8 atoms, 64 k-points): 7 s (bands at 3 k-points) and 22 s (bands at 48 k-points) on 4 vCPUs (Intel Xeon).", "Our DFT code, r²SCAN DFPT Γ-point phonons, permittivity and Born charges with their ground state (8 atoms, 128 k-points, 432-point k-mesh for the density and further k-points of its own for the field's response): 63 s on 16 vCPUs (AMD EPYC).", "pydefect, finite-size charge corrections: 3 s on 4 vCPUs (AMD EPYC)."]}}